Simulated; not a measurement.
{"formula": "Ba2TbSbO6", "space_group": "Fm-3m", "property": "Seebeck coefficient against doping and temperature", "of": {"carriers": "holes"}, "method": {"name": "Boltzmann equation at a constant relaxation time, on HSE06's bands without spin–orbit coupling, as our own script fitted them to its levels and r²SCAN's", "program": "Our DFT code and BoltzTraP2 26.3.1", "known_error": "In our only tests with gaps over 1 eV in r²SCAN, on three oxides and TiCoSb, whose gaps reach 2.2 eV, it fell short of all 14 measured coefficients, typically by a third. Those tests were with spin–orbit coupling."}, "notes": ["BoltzTraP2 interpolated the bands from 69 k-points that symmetry leaves distinct, and misses further points near the edges by about 1 meV.", "Each mass is that of one parabolic band with as many holes and the same conductivity or Seebeck coefficient.", "While one sign of carrier conducts, the coefficient depends on how the relaxation time changes with energy, and not on its length. The second set of values has scattering in proportion to the density of states, which in doped crystals missed measurements by more, nearly always falling short, and sometimes had the wrong sign.", "Doping only moves the Fermi level in the static crystal's bands, which is crude at 10²¹ per cm³. Phonon drag and polarons are left out, and whether the crystal can be so doped or so heated isn't calculated.", "The remaining notes are on the crystal's structure and ground state.", "Tb is calculated as trivalent, with its 4f electrons held in the core, so their moment and levels are left out. Its PAW file is pslibrary's, regenerated with an added f projector that was set by agreement with VASP.", "Tb's filled 4f level can really lie above the anions' bands, and narrow the gap greatly.", "The gap in r²SCAN is usually too narrow, unless a real 4f level lies inside it.", "The ground state's values with spin–orbit coupling are our DFT code's without it, plus the changes that VASP finds in r²SCAN, since our DFT code can't add it with our PAW files that hold 4f electrons in the core."], "caution": "Some of these results are doubtful; see the notes after them.", "structure": {"cell": {"a": 8.458}, "sites": [["Ba", "8c", 0.25, 0.25, 0.25], ["Tb", "4a", 0, 0, 0], ["Sb", "4b", 0.5, 0.5, 0.5], ["O", "24e", 0.2646, 0, 0]], "relaxed_in": "r²SCAN", "starting_structure": "a measured one from the Crystallography Open Database"}, "values": {"net_doping_per_cm3": [1e+18, 1e+19, 1e+20, 1e+21], "seebeck_coefficient_microvolt_per_K": {"300 K": [746, 548, 351, 164], "600 K": [814, 616, 418, 221], "900 K": [847, 648, 450, 252]}, "seebeck_coefficient_with_scattering_by_density_of_states_microvolt_per_K": {"300 K": [697, 499, 306, 141], "600 K": [791, 592, 395, 203], "900 K": [827, 629, 430, 233]}, "conductivity_over_relaxation_time_1e18_per_ohm_m_s": {"300 K": [0.013, 0.13, 1.3, 13], "600 K": [0.012, 0.12, 1.2, 12], "900 K": [0.011, 0.11, 1.1, 11]}, "fermi_level_below_the_valence_band_top_eV": {"300 K": [-0.16, -0.1, -0.04, 0.04], "600 K": [-0.37, -0.25, -0.13, 0.0], "900 K": [-0.6, -0.42, -0.24, -0.05]}, "conductivity_mass_in_electron_masses": {"300 K": [2.1, 2.1, 2.1, 2.2], "600 K": [2.3, 2.3, 2.3, 2.3], "900 K": [2.5, 2.5, 2.5, 2.6]}, "seebeck_mass_in_electron_masses": {"300 K": [7.1, 7.1, 7.1, 6.9], "600 K": [6.0, 6.0, 6.0, 5.7], "900 K": [5.1, 5.1, 5.1, 4.9]}, "highest_power_factor_over_relaxation_time_1e10_W_per_m_K2_s": {"300 K": 34, "600 K": 59, "900 K": 69}, "doping_at_that_power_factor_per_cm3": {"300 K": 1e+21, "600 K": 1e+21, "900 K": 1e+21}, "seebeck_coefficient_at_that_power_factor_microvolt_per_K": {"300 K": 164, "600 K": 221, "900 K": 252}, "gap_of_these_bands_eV": 5.66}, "ground_state": {"method": "r²SCAN", "program": "our DFT code", "energy_above_hull_meV_per_atom": 0, "magnetic_order_without_4f_moments": "none"}, "notes_on_the_results": {"notes": ["The bands are r²SCAN's, corrected by a fit to HSE06's own levels at 56 k-points. Near the edges the fit misses a point that is left out of it by about 2 meV, on average.", "The bands have a gap of 5.66 eV, against a gap of 4.71 eV in r²SCAN. The 4f electrons of Tb are held in the core. That leaves out their moments, which would scatter the carriers, and their levels, which may lie in the gap and trap them.", "Within 0.3 eV of their top, the valence bands have maxima at Γ (one valley, shared by 3 bands).", "These bands leave out spin–orbit coupling, which our DFT code can't give with the PAW files that we made to hold 4f in the core. It would change the coefficient wherever it splits or moves a band's edge, and may well split the holes', which several bands share. In VASP's r²SCAN, the bands have a gap of 4.68 eV with it, and a gap of 4.69 eV without.", "The highest power factor is sought among the dopings of 10¹⁷ to 10²¹ per cm³ that give the coefficient the carriers' own sign, and leave the Fermi level within 0.5 eV of the gap. At 300, 600 and 900 K it is still rising at one of those limits."]}, "run_times": {"this_property": ["Our DFT code, r²SCAN single point with band energies, 4 runs (10 atoms, 4×4×4 k-mesh): from 6 s (bands at 10 k-points) to 16 s (bands at 63 k-points) on 4 vCPUs (AMD EPYC), summing to 38 s.", "Gaussian-process model of a hybrid's correction to the bands, 3 runs: 1 to 2 s each on 4 vCPUs (Intel Xeon), summing to 4 s.", "Our DFT code, HSE06 single point with band energies, 2 runs (10 atoms, 4×4×4 k-mesh, light settings): 2.5 min (bands at 20 k-points) and 3.4 min (bands at 28 k-points) on 16 vCPUs (AMD EPYC).", "BoltzTraP2, band interpolation and Boltzmann transport (10 atoms, 12 bands, 69 irreducible k-points): 9 s on 4 vCPUs (Intel Xeon).", "BoltzTraP2, band interpolation and search for valleys (10 atoms, 12 bands, 69 irreducible k-points): 2 s on 4 vCPUs (Intel Xeon).", "Together these used 99 vCPU-minutes."]}}